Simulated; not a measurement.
{"formula": "BaTi2O5", "space_group": "C2/m", "property": "electronic permittivity and Born charges", "method": {"name": "HSE06 perturbation theory, with the ions held, on the structure from r²SCAN", "program": "dft", "known_error": "In our tests of HSE06 on 19 crystals without moments, the electronic permittivity was typically 2% from the measured one, and at worst 35% too low."}, "notes": ["The indices and the reflectance, at normal incidence, hold well below the gap and above the vibrations, and the polarisability is by Clausius and Mossotti's relation. A single permittivity is a mean over directions, and the single index and the reflectance follow from the mean electronic permittivity. The principal indices are listed lowest first, and the birefringence is their spread.", "Tensors have x along a and y in the plane of a and b, and a Born tensor is that of the atom at its site's listed position, with a row for each direction of the field. An element's sites are numbered in the structure's order.", "The remaining notes are on the crystal's structure and ground state.", "A measured crystal that otherwise matches it is reported with a distortion to a lower symmetry, which the calculated one lacks.", "A real form can lie above another if it is made at high pressure or temperature. DFT can also misrank two forms, as r²SCAN puts rutile above anatase, and hcp Co above bcc.", "The gap in r²SCAN is typically 20 to 30% too narrow, by our tests."], "caution": "Some of these results are doubtful; see the notes after them.", "values": {"electronic_permittivity": 4.67, "refractive_index": 2.16, "principal_refractive_indices": [2.11, 2.157, 2.215], "birefringence": 0.105, "reflectance_below_the_gap": 0.135, "electronic_polarisability_Å3_per_formula_unit": 13.4, "electronic_permittivity_tensor": [[4.65, 0, 0.03], [0, 4.91, 0], [0.03, 0, 4.46]], "born_charges_e": [{"site": "Ba1", "mean": 2.96, "tensor": [[2.98, 0, -0.02], [0, 2.68, 0], [-0.25, 0, 3.22]]}, {"site": "Ba2", "mean": 2.83, "tensor": [[2.84, 0, -0.16], [0, 2.67, 0], [-0.15, 0, 2.98]]}, {"site": "Ti1", "mean": 4.95, "tensor": [[5.5, 0, 0.78], [0, 4.76, 0], [0.34, 0, 4.6]]}, {"site": "Ti2", "mean": 4.88, "tensor": [[5.01, 0, -0.43], [0, 5.25, 0], [-0.38, 0, 4.38]]}, {"site": "Ti3", "mean": 6.25, "tensor": [[5.53, 0, 0.03], [0, 7.95, 0], [0.61, 0, 5.29]]}, {"site": "O1", "mean": -2.92, "tensor": [[-1.58, 0, -0.34], [0, -1.91, 0], [-0.42, 0, -5.27]]}, {"site": "O2", "mean": -3.25, "tensor": [[-1.64, 0, 0.05], [0, -6.43, 0], [-0.04, 0, -1.67]]}, {"site": "O3", "mean": -2.82, "tensor": [[-2.71, 0, 0.35], [0, -4.41, 0], [0.3, 0, -1.34]]}, {"site": "O4", "mean": -2.75, "tensor": [[-2.12, 0, 0.05], [0, -3.91, 0], [0.12, 0, -2.23]]}, {"site": "O5", "mean": -2.16, "tensor": [[-1.79, 0, -0.39], [0, -1.48, 0], [-0.21, 0, -3.21]]}, {"site": "O6", "mean": -2.51, "tensor": [[-2.78, 0, -0.79], [0, -1.56, 0], [-0.92, 0, -3.18]]}, {"site": "O7", "mean": -2.58, "tensor": [[-3.48, 0, -0.13], [0, -1.46, 0], [0.03, 0, -2.79]]}, {"site": "O8", "mean": -2.87, "tensor": [[-5.05, 0, 0.81], [0, -1.77, 0], [0.64, 0, -1.8]]}]}, "structure": {"cell": {"a": 16.939, "b": 3.885, "c": 9.524, "beta": 103.04}, "sites": [["Ba", "2a", 0, 0, 0], ["Ba", "4i", 0.1312, 0, 0.4843], ["Ti", "4i", 0.2945, 0, 0.1268], ["Ti", "4i", 0.333, 0, 0.8031], ["Ti", "4i", 0.4617, 0, 0.2907], ["O", "2d", 0, 0.5, 0.5], ["O", "4i", 0.0344, 0, 0.7085], ["O", "4i", 0.1756, 0, 0.1619], ["O", "4i", 0.2353, 0, 0.8995], ["O", "4i", 0.2887, 0, 0.622], ["O", "4i", 0.3479, 0, 0.3133], ["O", "4i", 0.3923, 0, 0.0747], ["O", "4i", 0.4417, 0, 0.7882]], "relaxed_in": "r²SCAN", "starting_structure": "a calculated one from the Materials Project"}, "ground_state": {"method": "r²SCAN", "program": "dft", "energy_above_hull_meV_per_atom": 8, "magnetic_order": "none"}, "notes_on_the_results": {"notes": ["The field's k-mesh was a little too coarse. So the response is corrected by two thirds of the change that r²SCAN shows from that mesh to a converged one, since HSE06's electronic permittivity changed by about that share in our tests. Uncorrected, its mean is 4.64.", "The structure's stability wasn't tested in HSE06. In r²SCAN a vibration at Γ is imaginary, at 239i cm⁻¹.", "The remaining notes are on the crystal's structure and ground state.", "Another structure of this formula, one from the Materials Project in space group Pnma, lies 6 meV per atom below the crystal."]}, "run_times": {"this_property": ["HSE06 single point (24 atoms, 15 k-points): 2.2 min on 16 vCPUs (AMD EPYC).", "HSE06 DFPT permittivity and Born charges with their ground state (24 atoms, 15 k-points): 19 min on 16 vCPUs (Intel Xeon).", "r²SCAN DFPT permittivity and Born charges with their ground state, 2 runs (24 atoms): 1.8 min (15 k-points) and 7.7 min (60 k-points, 80-point k-mesh for the field's response in a reduced basis) on 16 vCPUs.", "Together these used 8.2 vCPU-hours."]}}